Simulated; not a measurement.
{"formula": "SrRu2Ga5", "space_group": "Immm", "property": "plasma frequency and Fermi velocity", "method": {"name": "r²SCAN", "program": "The DFT code and BoltzTraP2 26.3.1", "known_error": "In our tests on 28 metals, its plasma frequencies missed the measured ones by 13% in the median and were mostly too high, most of all in the magnets Fe and FeSn, at 1.7 and 2.6 times the measured."}, "notes": ["BoltzTraP2 interpolated the bands from 645 irreducible k-points. The sums over the Fermi surface are at 300 K, without spin–orbit coupling. The plasma frequency is Drude's, unscreened. All electrons are taken to have one mean free path λ, which isn't calculated. Correlations that make electrons heavier are left out."], "values": {"plasma_frequency_eV": 3.88, "rms_fermi_velocity_1e5_m_per_s": 4.59, "resistivity_times_mean_free_path_1e-16_ohm_m2": 16.6, "lowest_plasma_frequency_eV": 3.02, "highest_plasma_frequency_eV": 4.82, "resistivity_times_mean_free_path_along_best_axis_1e-16_ohm_m2": 10.9, "resistivity_times_mean_free_path_along_worst_axis_1e-16_ohm_m2": 24.4}, "structure": {"cell": {"a": 3.986, "b": 7.122, "c": 10.48}, "sites": [["Sr", "2a", 0, 0, 0], ["Ru", "4j", 0.5, 0, 0.2707], ["Ga", "2d", 0.5, 0, 0.5], ["Ga", "8l", 0, 0.1965, 0.347]], "relaxed_in": "r²SCAN", "starting_structure": "a calculated one from the Alexandria database"}, "ground_state": {"method": "r²SCAN", "program": "dft", "energy_above_hull_meV_per_atom": 114, "magnetic_order": "none"}, "notes_on_the_results": {"notes": ["The plasma frequency is 4.82 eV along a, 3.58 along b and 3.02 along c, with a root mean square of 3.88. On their own k-mesh, these sums have 0.51 states per eV and atom at the Fermi level.", "The resistivity times λ is 10.9 × 10⁻¹⁶ Ω m² along a, 20.6 along b and 24.4 along c, with a harmonic mean of 16.6."]}, "run_times": {"this_property": ["r²SCAN single point with band energies (8 atoms, 288 k-points, bands at 98 k-points): 25 s on 4 vCPUs (Intel Xeon).", "r²SCAN single point with band energies, 4 runs (8 atoms, 288 k-points): from 8 s (bands at 250 k-points) to 31 s (bands at 320 k-points) on 16 vCPUs, summing to 82 s.", "BoltzTraP2, band interpolation and Boltzmann transport, 3 runs (8 atoms, 6 bands): from 6 s (98 irreducible k-points) to 8 s (645 irreducible k-points) on 4 vCPUs (AMD EPYC), summing to 21 s.", "Together these used 25 vCPU-minutes."]}}